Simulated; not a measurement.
{"formula": "FeIr3", "space_group": "P6_3/mmc", "property": "magnetic ground state among collinear orders", "method": {"name": "r²SCAN", "program": "dft", "known_error": "On metals of V to Ni other than oxides and halides in our tests, it told rightly whether a magnet has a net moment or is an antiferromagnet in 82 of 96, made strong magnets' net moments 14% too large on average, and gave moments to 13 of 22 that have no magnetic order. Its competing phases and elements may have used any of our builds. Put on one zero, their energies agreed within 0.13 meV per atom in nine of ten, but about one magnetic run in fifty ended in another state."}, "notes": ["The moments are spins alone, and a site's is that within a sphere whose radius is about 0.4 of its atom's shortest bond.", "The values with spin–orbit coupling rest on a further run, with no atom moved and the spins started along c. All the others leave it out.", "r²SCAN puts the magnetic metals Cr, Fe and Co too low in energy beside many of their compounds, so one that has been made can seem unstable, most of all where that element is among its competing phases.", "Plain r²SCAN's moments in the antiferromagnetic metals that we tested were about right where the measured ones are large, but 1 to 2 μB too high where those are about 2 μB or less. Plain r²SCAN also gives moments, small or large, to many metals that have no magnetic order."], "caution": "Some of these results are doubtful; see the notes after them.", "structure": {"cell": {"a": 5.411, "c": 4.34}, "sites": [["Fe", "2c", "1/3", "2/3", 0.25], ["Ir", "6h", 0.8309, 0.6618, 0.25]], "relaxed_in": "r²SCAN", "starting_structure": "a calculated one from the Materials Project"}, "values": {"magnetic_order": "antiferromagnetic", "kind_of_order_is_decided_in_this_method": true, "net_moment_μB_per_formula_unit": 0.0, "site_moments_μB": {"Fe": [3.17, -3.17], "Ir": [0.18, -0.18, 0.04, -0.04]}, "with_spin_orbit": {"sizes_of_spin_moments_μB": {"Fe": 3.15, "Ir": {"from": 0.03, "to": 0.17}}}, "without_it_on_the_same_k_points": {"sizes_of_spin_moments_μB": {"Fe": 3.17, "Ir": {"from": 0.02, "to": 0.18}}}, "list_of_orders": [{"order": "the ground state's order (spins opposed in 1/3 of the Fe–Fe pairs at 3.81 Å and 2/3 at 6.62 Å)", "energy_meV_per_magnetic_atom": -70}, {"order": "spins opposed in 1/3 of the Fe–Fe pairs at 3.81 Å and all at 6.62 Å", "energy_meV_per_magnetic_atom": -64}, {"order": "spins opposed in 2/3 of the Fe–Fe pairs at 3.81 Å and 1/3 at 6.62 Å", "energy_meV_per_magnetic_atom": -56}, {"order": "spins opposed in 2/3 of the Fe–Fe pairs at 3.81 Å and none at 6.62 Å", "energy_meV_per_magnetic_atom": -52}, {"order": "parallel spins", "energy_meV_per_magnetic_atom": 0}, {"order": "spins opposed in all of the Fe–Fe pairs at 3.81 Å and all at 6.62 Å", "energy_meV_per_magnetic_atom": 42}]}, "ground_state": {"method": "r²SCAN", "program": "dft", "energy_above_hull_meV_per_atom": 40}, "notes_on_the_results": {"notes": ["By their coarse meshes of k-points, the list's energies can be several meV off.", "Another structure of this formula, one from the Materials Project in space group I4/mmm, lies 25 meV per atom below the crystal.", "Another structure of this formula, one from the Materials Project in space group Pm-3m, lies 9 meV per atom below the crystal.", "Spins are opposed in 1/3 of the Fe–Fe pairs at 3.80 Å and in none at 4.34 Å. The spins form (110) layers 2.7 Å apart, two up and two down.", "This is the lowest state found from nine collinear starts. The list's distances and energies, per Fe, are from rougher runs with fewer k-points, on the structure relaxed from parallel spins. With the two compared states relaxed and with the full k-points, this state lies 68 meV per Fe below parallel spins. The list leaves out further states, from +21 up."]}}